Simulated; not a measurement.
{"formula": "Tl2HgGeCl6", "space_group": "P-1", "property": "relaxed structure and formation energy", "method": {"name": "r²SCAN+rVV10", "program": "our DFT code"}, "notes": ["The values with spin–orbit coupling rest on a further run, with no atom moved. All the others leave it out. In our tests on six compounds, our DFT code and VASP differed by 0.01 eV per atom on average in the coupling's effect on the formation energy.", "The hull is built from a list of measured and predicted phases of these elements, in the same method. Most of those were relaxed by a learned potential and then loosely by DFT, which in a few left the potential's cell as it was.", "Without spin–orbit coupling, which lowers free atoms of Tl, Pb, Bi and Po, the cohesive energy is too high.", "A label such as Cl1 counts that element's sites, in the structure's order.", "Our list of phases has no other structure of this formula, so none was compared.", "Without spin–orbit coupling, the gap in r²SCAN+rVV10 of a halide of Tl or Pb is typically about 10% too narrow."], "structure": {"cell": {"a": 7.163, "b": 7.179, "c": 7.309, "alpha": 118.77, "beta": 119.34, "gamma": 90.24}, "sites": [["Tl", "2i", 0.2592, 0.7377, 0.4994], ["Hg", "1a", 0, 0, 0], ["Ge", "1e", 0.5, 0.5, 0], ["Cl", "2i", 0.1887, 0.6854, 0.9984], ["Cl", "2i", 0.274, 0.2747, 0.5083], ["Cl", "2i", 0.299, 0.1747, 0.9705]], "relaxed_in": "r²SCAN+rVV10", "before_relaxation": {"source": "a calculated one from the Alexandria database", "space_group": "P1", "cell": {"a": 7.276, "b": 7.611, "c": 7.694, "alpha": 99.65, "beta": 112.43, "gamma": 115.24}, "sites": [["Tl", "1a", 0, 0, 0], ["Tl", "1a", 0.008, 0.4965, 0.5052], ["Hg", "1a", 0.5085, 0.7108, 0.2146], ["Ge", "1a", 0.4478, 0.1998, 0.6608], ["Cl", "1a", 0.2837, 0.8434, 0.3153], ["Cl", "1a", 0.3732, 0.9976, 0.8561], ["Cl", "1a", 0.4739, 0.5451, 0.8718], ["Cl", "1a", 0.48, 0.4252, 0.3546], ["Cl", "1a", 0.8595, 0.3348, 0.8261], ["Cl", "1a", 0.9209, 0.0433, 0.3749]]}}, "values": {"formation_energy_eV_per_atom": -1.015, "energy_above_hull_meV_per_atom": 64, "cohesive_energy_eV_per_atom": 2.75, "band_gap_eV": 1.15, "gap_is_direct": false, "least_direct_gap_eV": 1.92, "density_g_per_cm3": 5.45, "volume_Å3_per_atom": 27.26, "magnetic_order": "none", "formation_energy_with_spin_orbit_eV_per_atom": -0.973, "band_gap_with_spin_orbit_eV": 1.13, "least_direct_gap_with_spin_orbit_eV": 1.91, "dimensions_of_bonding": 3, "is_polar": false, "nearest_neighbours_Å": {"Ge–Cl": 2.6, "Hg–Cl": 2.63, "Tl–Cl": 3.23}, "neighbours": {"Tl": "8 Cl (6 at 3.23 to 3.37 and 2 at 3.79 to 3.82 Å) [4 more Cl at 4.10 to 4.17 Å]", "Hg": "6 Cl (2 at 2.63, 2 at 2.64 and 2 at 2.70 Å) [HgCl₆ octahedron]", "Ge": "6 Cl (4 at 2.60 and 2 at 2.61 Å) [GeCl₆ octahedron]", "Cl1": "1 Ge at 2.60 Å, 1 Hg at 2.64 Å (Ge–Cl–Hg 152°) and 2 Tl at 3.26 and 3.27 Å", "Cl2": "1 Ge at 2.61 Å, 1 Hg at 2.70 Å (Ge–Cl–Hg 171°) and 4 Tl (2 at 3.36 to 3.37 and 2 at 3.79 to 3.82 Å)", "Cl3": "1 Ge at 2.60 Å, 1 Hg at 2.63 Å (Ge–Cl–Hg 151°) and 2 Tl at 3.23 and 3.32 Å"}, "lowest_mixture_of_other_formulas": [{"formula": "Tl2GeCl6", "space_group": "Fm-3m", "share_of_atoms": 0.45, "formation_energy_eV_per_atom": -1.189, "structure_is_by_analogy": true}, {"formula": "TlGeCl3", "space_group": "P2_1/m", "share_of_atoms": 0.25, "formation_energy_eV_per_atom": -1.101, "structure_is_from": "Alexandria"}, {"formula": "HgCl", "space_group": "I4/mmm", "share_of_atoms": 0.2, "formation_energy_eV_per_atom": -0.738, "structure_is_from": "the Materials Project"}, {"formula": "TlCl", "space_group": "Pm-3m", "share_of_atoms": 0.1, "formation_energy_eV_per_atom": -1.214, "structure_is_from": "the Materials Project"}], "energy_above_that_mixture_meV_per_atom": 64}, "notes_on_the_results": {"notes": ["DFT reaches this structure both by itself and after a learned potential has taken the relaxation's first steps. No distortion of lower symmetry was looked for, except any that an order of spins or orbitals brings, so the crystal may be unstable against one.", "The crystal's relaxation began in space group P1 with 10 atoms in the primitive cell, and ended within 0.03 Å of the higher symmetry of space group P-1.", "Through its 8 Cl, Tl shares edges with 6 Tl, 4 Hg and 4 Ge, and corners with 4 Tl. Through its 6 Cl, Hg shares edges with 8 Tl, and corners with 6 Ge. Through its 6 Cl, Ge shares edges with 8 Tl, and corners with 6 Hg.", "The formation energy is relative to hcp Tl, solid Hg, diamond Ge and Cl₂ molecules.", "No moments survive from a start with parallel spins.", "The band gap is indirect, from the zone-boundary point k = (0, 0, 0.5) to the zone-boundary point k = (0.5, 0, −0.5). The least direct gap lies at a point near k = (0.48, 0.3, −0.65). Here k is in the reciprocal axes of the conventional cell."], "on_the_method": {"known_error": "On compounds with a large volume per atom in our tests, it missed measured formation enthalpies by 0.06 eV per atom and volumes by 1.7% on average. Its competing phases and elements may have used any of our builds. Put on one zero, their energies agreed within 0.13 meV per atom in nine of ten, but about one magnetic run in fifty ended in another state."}}, "run_times": {"relaxation_and_ground_state": ["The learned potential PET-MAD, first guess at the structure, which DFT may not use (10 atoms): 16 s on 4 vCPUs (AMD EPYC).", "Our DFT code, r²SCAN+rVV10 single point, 2 runs (10 atoms, 36 k-points, spin-polarised): 17 s each on 16 vCPUs (Intel Xeon).", "Our DFT code, r²SCAN+rVV10 single point (10 atoms, 3×3×3 k-mesh): 11 s on 4 vCPUs (Intel Xeon).", "Our DFT code, r²SCAN+rVV10 relaxation, 5 runs (10 atoms): from 9 s (48 k-points, 4 steps) to 21 s (36 k-points, 13 steps) on 16 vCPUs, summing to 69 s.", "Our DFT code, r²SCAN+rVV10 single point with band energies, 2 runs (10 atoms, 48 k-points): 9 s (bands at 53 k-points) and 12 s (bands at 114 k-points) on 16 vCPUs (Intel Xeon).", "Our DFT code, r²SCAN+rVV10 single point with band energies (10 atoms, 48 k-points, bands at 15 k-points): 17 s on 4 vCPUs (Intel Xeon).", "Our DFT code, r²SCAN+rVV10+SOC single point with band energies (10 atoms, 3×3×3 k-mesh, bands at 11 k-points): 11 s on 16 vCPUs (Intel Xeon).", "Together these used 39 vCPU-minutes."]}}